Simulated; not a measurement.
{"formula": "Cu2SiS3", "space_group": "Cc", "property": "orbital make-up of the electronic states", "method": {"name": "r²SCAN, with Löwdin's projections of the states", "program": "our DFT code", "known_error": "In our tests on 61 crystals, our DFT code and VASP agreed within 0.05 eV on a centre and 1 point on a share nine times in ten, but another choice of orbitals often changes a share by 10 to 60% of itself, and typically moves a centre by 0.1 eV, or by 0.3 for an early metal's d and 0.7 for a metal's p."}, "notes": ["Our DFT code projects the states on free atoms' orbitals, made orthogonal by Löwdin's method, and our own script averages over energy, so counts and shares are approximate.", "A shell's centre is the mean energy of the middle 80% of its filled states, over all its element's atoms, and its marks are the means around their 10% and 90% points. Its count includes its share of the bonds, so a formally empty shell has one too.", "Energies are from the valence-band top, and states are counted down to −12 eV, or −17 for Si 3p and S 3p. A shell may have gaps between its marks, so its centre is a mean and needn't be a level. Weight in a distant band can pull a mark far out, and the centre too.", "The shares of the highest filled and the lowest empty state are means over any states that are degenerate with them. Those within 0.3 eV can differ, since a flatter band nearby can outweigh that state.", "The remaining notes are on the crystal's structure and ground state.", "A crystal with this formula and space group has been made, but this one began from another, predicted structure, and needn't have the same arrangement of atoms.", "r²SCAN puts Cu's and Ag's filled d levels too high, so such a compound's gap is typically 0.6 to 1.1 eV too narrow, and can close."], "caution": "Some of these results are doubtful; see the notes after them.", "values": {"filled_shells": {"Cu 3d": {"electrons_per_atom": 9.8, "centre_eV": -2.05, "lower_mark_eV": -4.1, "upper_mark_eV": -0.9}, "Si 3p": {"electrons_per_atom": 2.2, "centre_eV": null, "lower_mark_eV": null, "upper_mark_eV": -2.6}, "S 3p": {"electrons_per_atom": 4.8, "centre_eV": -4.74, "lower_mark_eV": -7.4, "upper_mark_eV": -1.1}}, "shares_within_0.3_eV_of_the_valence_band_top_percent": {"Cu 3d": 51, "S 3p": 42, "Si 3p": 3, "the rest": 4}, "shares_within_0.3_eV_of_the_conduction_band_bottom_percent": {"Si 3p": 31, "S 3p": 22, "Cu 3d": 5, "the rest": 41}, "shares_of_the_highest_filled_state_percent": {"Cu 3d": 48, "S 3p": 46, "Si 3p": 3, "the rest": 3}, "shares_of_the_lowest_empty_state_percent": {"Si 3p": 35, "S 3p": 19, "Cu 3d": 6, "the rest": 40}}, "structure": {"cell": {"a": 10.975, "b": 6.319, "c": 7.01, "beta": 120.54}, "sites": [["Cu", "4a", 0, 0.0807, 0], ["Cu", "4a", 0.1671, 0.4139, 0.5263], ["Si", "4a", 0.3163, 0.0831, 0.9914], ["S", "4a", 0.1274, 0.0865, 0.3744], ["S", "4a", 0.2924, 0.4044, 0.9005], ["S", "4a", 0.4456, 0.0746, 0.3682]], "relaxed_in": "r²SCAN", "starting_structure": "a calculated one from the Alexandria database"}, "ground_state": {"method": "r²SCAN", "program": "our DFT code", "energy_above_hull_meV_per_atom": 22, "magnetic_order": "none"}, "notes_on_the_results": {"notes": ["Part of Si 3p lies far down, among the s bands, which pull its lower mark down to −14.8 eV, and can pull its centre too, which comes out at −7.97 eV, so neither is given as a value.", "The rest of the states lies in shells that aren't named, such as most elements' outer s, or in no orbital, as between the atoms. At the conduction-band bottom it is so large that the named shells are a poor description. Most metals' empty p shells aren't projected on, so their neighbours' counts and shares take in part of that weight.", "The remaining notes are on the crystal's structure and ground state.", "Another structure of this formula, one from the Materials Project in space group Cc too but with its atoms arranged differently, lies 16 meV per atom below the crystal."]}, "run_times": {"this_property": ["Our DFT code, r²SCAN single point with density of states (12 atoms, 180 k-points, 1,296-point k-mesh for the density of states): 35 s on 16 vCPUs (AMD EPYC)."]}}